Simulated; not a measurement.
{"series": "Ions by the loss of acac from Ir(acac)ₙ, in the gas", "what_changes": "the number of acac ligands, n", "about": "These values are gathered from the members' own records, and the series may have further members that aren't given here. A pair of members is compared in the methods that have both. The methods disagree on it if two put it in opposite orders, each by more than any stated margin, and it's otherwise too close to tell if one is within that margin. Signs are counted likewise. A percentage is null where the mean size is within the margin. Agreement between methods doesn't show that they're right.", "quantities": [{"quantity": "the threshold at 0 K of dissociative attachment, with the electron on what is lost, in eV", "methods_and_checks": ["A threshold is the least energy that an electron has to bring for the parts at rest, with no barrier or resonance calculated, and a negative one means that the step gives out energy. Single points in PySCF, in a triple-zeta basis with diffuse functions (quadruple zeta for CCSD(T)), on ωB97X-D3(BJ) structures, with a shared spin–orbit shift and, unless the value is vertical, zero-point energy. A member may never have been made. Each ion has the lowest form that any start reached. Other isomers weren't searched for, and may lie lower. Thresholds of attachment aren't checked against measurements."], "members": [{"member": "e⁻ + Ir(acac) → Ir + acac⁻", "note": "The spin–orbit shift, which is only rough for a transition metal's ions, is 0.36 eV for this value.", "ωB97M-V": 0.38, "PBE0-D3(BJ)": 0.46, "r²SCAN-D4": 0.73, "B2GP-PLYP-D3(BJ)": 0.56, "CCSD(T)": 0.55}, {"member": "e⁻ + Ir(acac)2 → Ir(acac) + acac⁻", "ωB97M-V": 2.33, "PBE0-D3(BJ)": 2.34, "r²SCAN-D4": 2.44, "B2GP-PLYP-D3(BJ)": 2.33}, {"member": "e⁻ + Ir(acac)3 → Ir(acac)2 + acac⁻", "ωB97M-V": 0.62, "PBE0-D3(BJ)": 0.59, "r²SCAN-D4": 0.67, "B2GP-PLYP-D3(BJ)": 0.66}], "agreement": {"margin": 0.05, "all methods": {"on_each_member's_sign": {"agree": 3, "disagree": 0}, "on_each_pair's_order": {"agree": 2, "disagree": 1}}, "PBE0-D3(BJ) against ωB97M-V": {"on_each_member's_sign": {"agree": 3, "disagree": 0}, "on_each_pair's_order": {"agree": 3, "disagree": 0}, "mean_difference": 0.02, "mean_absolute_difference_as_percent_of_the_mean_size": 3.6, "mean_absolute_difference_in_changes_between_members_as_percent_of_their_mean_size": 5.6}, "r²SCAN-D4 against ωB97M-V": {"on_each_member's_sign": {"agree": 3, "disagree": 0}, "on_each_pair's_order": {"agree": 2, "disagree": 1}, "mean_difference": 0.17, "mean_absolute_difference_as_percent_of_the_mean_size": 15.3, "mean_absolute_difference_in_changes_between_members_as_percent_of_their_mean_size": 15.4}, "B2GP-PLYP-D3(BJ) against ωB97M-V": {"on_each_member's_sign": {"agree": 3, "disagree": 0}, "on_each_pair's_order": {"agree": 3, "disagree": 0}, "mean_difference": 0.0733, "mean_absolute_difference_as_percent_of_the_mean_size": 6.6, "mean_absolute_difference_in_changes_between_members_as_percent_of_their_mean_size": 9.2}}}, {"quantity": "the threshold at 0 K of dissociative ionisation, in eV", "methods_and_checks": ["A threshold is the least energy that an electron has to bring for the parts at rest, with no barrier or resonance calculated, and a negative one means that the step gives out energy. Single points in PySCF, in a triple-zeta basis with diffuse functions (quadruple zeta for CCSD(T)), on ωB97X-D3(BJ) structures, with a shared spin–orbit shift and, unless the value is vertical, zero-point energy. A member may never have been made. Each ion has the lowest form that any start reached. Other isomers weren't searched for, and may lie lower. The check that follows covers only the members that are marked as within it. On 16 measured thresholds of dissociative ionisation (of halomethanes, three hydrides and three carbonyls), ωB97M-V is off by a mean of 0.25 eV (2.1%), which passes the limit of 3% that was set beforehand, as do its trends."], "members": [{"member": "e⁻ + Ir(acac) → Ir⁺ + acac + 2 e⁻", "note": "The methods disagree on the spin of Ir⁺: the triplet is lower in ωB97M-V, by up to 0.13 eV. The relaxed Ir⁺ is taken as the quintet in every method. CCSD(T) is unsure, since its triples move it by 0.82 eV for this value. Its own record has more doubts.", "ωB97M-V": 11.96, "PBE0-D3(BJ)": 12.0, "r²SCAN-D4": 12.27, "B2GP-PLYP-D3(BJ)": 12.18, "CCSD(T)": 11.97}, {"member": "e⁻ + Ir(acac)2 → Ir(acac)⁺ + acac + 2 e⁻", "ωB97M-V": 11.79, "PBE0-D3(BJ)": 11.81, "r²SCAN-D4": 12.0, "B2GP-PLYP-D3(BJ)": 12.08}, {"member": "e⁻ + Ir(acac)3 → Ir(acac)2⁺ + acac + 2 e⁻", "note": "In PBE0-D3(BJ) and r²SCAN-D4, Ir(acac)2⁺ slid away from the electronic state that it started in.", "ωB97M-V": 10.19, "PBE0-D3(BJ)": 10.01, "r²SCAN-D4": 9.92, "B2GP-PLYP-D3(BJ)": 10.42}], "agreement": {"margin": 0.05, "all methods": {"on_each_member's_sign": {"agree": 3, "disagree": 0}, "on_each_pair's_order": {"agree": 3, "disagree": 0}}, "PBE0-D3(BJ) against ωB97M-V": {"on_each_member's_sign": {"agree": 3, "disagree": 0}, "on_each_pair's_order": {"agree": 3, "disagree": 0}, "mean_difference": -0.04, "mean_absolute_difference_as_percent_of_the_mean_size": 0.7, "mean_absolute_difference_in_changes_between_members_as_percent_of_their_mean_size": 12.4}, "r²SCAN-D4 against ωB97M-V": {"on_each_member's_sign": {"agree": 3, "disagree": 0}, "on_each_pair's_order": {"agree": 3, "disagree": 0}, "mean_difference": 0.0833, "mean_absolute_difference_as_percent_of_the_mean_size": 2.3, "mean_absolute_difference_in_changes_between_members_as_percent_of_their_mean_size": 32.8}, "B2GP-PLYP-D3(BJ) against ωB97M-V": {"on_each_member's_sign": {"agree": 3, "disagree": 0}, "on_each_pair's_order": {"agree": 3, "disagree": 0}, "mean_difference": 0.247, "mean_absolute_difference_as_percent_of_the_mean_size": 2.2, "mean_absolute_difference_in_changes_between_members_as_percent_of_their_mean_size": 4.0}}}, {"quantity": "the threshold at 0 K of dissociative attachment, with the electron on what remains, in eV", "methods_and_checks": ["A threshold is the least energy that an electron has to bring for the parts at rest, with no barrier or resonance calculated, and a negative one means that the step gives out energy. Single points in PySCF, in a triple-zeta basis with diffuse functions (quadruple zeta for CCSD(T)), on ωB97X-D3(BJ) structures, with a shared spin–orbit shift and, unless the value is vertical, zero-point energy. A member may never have been made. Each ion has the lowest form that any start reached. Other isomers weren't searched for, and may lie lower. Thresholds of attachment aren't checked against measurements."], "members": [{"member": "e⁻ + Ir(acac) → Ir⁻ + acac", "ωB97M-V": 1.7, "PBE0-D3(BJ)": 1.73, "r²SCAN-D4": 1.84, "B2GP-PLYP-D3(BJ)": 1.87, "CCSD(T)": 1.64}, {"member": "e⁻ + Ir(acac)2 → Ir(acac)⁻ + acac", "note": "The doublet of Ir(acac)⁻ lies too close to its quartet to be sure of its spin.", "ωB97M-V": 4.32, "PBE0-D3(BJ)": 4.36, "r²SCAN-D4": 4.41, "B2GP-PLYP-D3(BJ)": 4.51}, {"member": "e⁻ + Ir(acac)3 → Ir(acac)2⁻ + acac", "ωB97M-V": 2.36, "PBE0-D3(BJ)": 2.22, "r²SCAN-D4": 2.26, "B2GP-PLYP-D3(BJ)": 2.17}], "agreement": {"margin": 0.05, "all methods": {"on_each_member's_sign": {"agree": 3, "disagree": 0}, "on_each_pair's_order": {"agree": 3, "disagree": 0}}, "PBE0-D3(BJ) against ωB97M-V": {"on_each_member's_sign": {"agree": 3, "disagree": 0}, "on_each_pair's_order": {"agree": 3, "disagree": 0}, "mean_difference": -0.0233, "mean_absolute_difference_as_percent_of_the_mean_size": 2.5, "mean_absolute_difference_in_changes_between_members_as_percent_of_their_mean_size": 6.9}, "r²SCAN-D4 against ωB97M-V": {"on_each_member's_sign": {"agree": 3, "disagree": 0}, "on_each_pair's_order": {"agree": 3, "disagree": 0}, "mean_difference": 0.0433, "mean_absolute_difference_as_percent_of_the_mean_size": 3.9, "mean_absolute_difference_in_changes_between_members_as_percent_of_their_mean_size": 9.2}, "B2GP-PLYP-D3(BJ) against ωB97M-V": {"on_each_member's_sign": {"agree": 3, "disagree": 0}, "on_each_pair's_order": {"agree": 3, "disagree": 0}, "mean_difference": 0.0567, "mean_absolute_difference_as_percent_of_the_mean_size": 6.6, "mean_absolute_difference_in_changes_between_members_as_percent_of_their_mean_size": 14.5}}}]}